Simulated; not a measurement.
{"property": "core-level binding energies and their shifts (XPS)", "surface": "dried amorphous SiO₂, with strained, exposed Si and 1.4 free OH per nm²", "species": "Mo(C6H6)2 (bis(benzene)molybdenum), adsorbed whole. Its Mo is bonded to 1 Si of the surface.", "structure_from": "r²SCAN+rVV10 in our DFT code relaxed it, after a search with a learned potential. It's the lowest structure found in which the adsorbate stays whole, and its reactions, which may lead lower, weren't searched for.", "series": ["Core levels after adsorption of compounds of Mo on dried amorphous SiO₂, with strained, exposed Si and 1.4 free OH per nm², changing the ligands", "Core levels after adsorption of Mo(C6H6)2 on amorphous SiO₂, changing how the surface is ended"], "slab": "The slab was cut from a glass that the learned potential PET-MAD-S 1.6 quenched from the melt, and that r²SCAN+rVV10 relaxed to zero stress. Its lower part is held, and the cut bonds there are capped with H or OH. That potential chose which silanols to condense, and annealed the top, and r²SCAN+rVV10 then chose among several forms. Here its cell has 58 O, 29 Si, 20 H, Mo and 12 C in all, on 1.45 nm², which makes 0.69 of the added species per nm². This is one patch of 1.5 nm² of one glass, whose sites differ from each other and from other patches'. It has strained small rings, and hollows about 5 Å deep. Its two silanols are a vicinal pair, with no hydrogen bond. One top Si is strongly flattened, and may be unusually reactive. The clean face is metastable, as a rearranged form of a slab of 95 atoms lies about 2.4 eV lower in r²SCAN+rVV10.", "definition": "A binding energy is the energy that takes one electron out of that atom's core shell, with the other electrons relaxed and the nuclei held, as in the main line of an X-ray photoelectron spectrum (XPS). It counts from the clean face's vacuum level, with the substrate's own lines held where they are on the clean face, as spectra are aligned in practice. A measured spectrum counts from the sample's Fermi level, and so lies several eV lower, so it's the distances between the lines here, the substrate's included, that compare with one. A shift is this line less the other, so that a positive one is a higher binding energy. Its initial-state part is the change in the depth of the shell's Kohn–Sham level without a hole, and its final-state part is the rest, which is negative where the hole is better screened. Satellites, multiplets and vibrations are left out.", "method": "Plane-wave PAW DFT in VASP 6.6.1, in r²SCAN, HSE06 and PBEsol, all on that one structure, with a cutoff of 450 eV, real-space projectors, Gaussian smearing of 0.05 eV, the Γ point, and the Coulomb kernel cut off across the vacuum. The PAW files are O, Si_GW, H, Mo_sv and C. Each energy is the difference of two self-consistent total energies, with and without the hole (ΔSCF). The hole is spherical and has no spin, and the rest of the core is frozen. The runs have no spin. The electron leaves the slab. Our own classical correction turns the thin slab, with a hole in every cell, into a thick solid with one hole. It treats the hole as a charge in a layered dielectric (after Komsa and Pasquarello, Phys. Rev. Lett. 110, 095505, 2013), whose permittivity is the slab's own answer to a field in r²SCAN. With a hole the bands' fillings are held, with few or no empty bands, so VASP's warnings of too few bands and of their order are expected. The energy is minimised until a step gains under 3 meV, or for at most 16 steps (twice, if those still gain over 30), in PBEsol from the ground state's orbitals, and then in each other functional from the last one's. That aims at the state which grows out of the ground state, though where the hole pulls an empty level down, electrons can drift into it. Charges are Bader's, from critic2, and count the hole's own. They're only a rough guide to a shift, since a hole makes its atom's basin swell, and the border between two atoms of one element moves easily. So a species' gain of Bader electrons overstates what the hole draws from the slab, most of all where its atom is bonded to the surface. A bond here is a distance within about 0.4 Å of the sum of two covalent radii.", "scale": "", "known_errors": "Our lab check was on OH, water and small molecules on oxides, half of them on TiO₂. r²SCAN missed 14 measured shifts between two lines of one element in one sample by 0.30 eV on average, or 11% of their mean size (HSE06 by 0.31 eV and PBEsol by 0.29 eV), and by 1.1 at most, and had the right sign in 14 of the 14 of 0.2 eV or more. It missed 4 distances between lines of unlike elements by 0.34 eV on average, or 0.16% (HSE06 by 0.26 eV and PBEsol by 0.53 eV), and by 0.5 at most. That met our own marks. It had no case like this one, with such a species on this sort of substrate, so these values' errors may be larger. A transition metal's own line in a compound is less sure: r²SCAN missed 6 measured shifts of Ti, Cr, Fe and Co between gases by 0.45 eV on average, or 18% (HSE06 by 0.30 eV). The scale of Mo is set in a metallic crystal, and carries over to other materials less well. On such scales r²SCAN's binding energies of gases were off from measurements by -0.1 to +0.1 eV for Sn, -1.2 to -0.3 eV for Ti, -1.1 to -0.3 eV for Cr, +0.3 to +0.4 eV for Fe and +0.2 to +0.9 eV for Co (at most 0.3%), and no other element was tested. A distance between such a line and another element's has that error too, and shifts between like compounds should be surer. On the molecules by which we chose the PAW files, r²SCAN's shifts differed on average from those of all-electron PySCF, whose whole core relaxes, by 0.17 eV for Mo (3%; 4 molecules; 0.04 eV in the final-state part alone), 0.05 eV for C (1%; 10 molecules; 0.03 eV in the final-state part alone), 0.18 eV for Si (7%; 6 molecules; 0.11 eV in the final-state part alone) and 0.03 eV for O (2%; 8 molecules; 0.05 eV in the final-state part alone). In tests on a few insulators and semiconductors, a line moved by 0.03 eV on average and 0.16 at most with the holes twice as far apart, at the same coverage (21 holes, in PBEsol); by 0.03 eV on average and 0.10 at most with a thicker slab (9 holes, in PBEsol); by 0.01 eV on average and 0.08 at most with a finer k-mesh (15 holes, in PBEsol); by 0.03 eV on average and 0.13 at most with a cutoff of 600 eV and exact projectors (9 holes, in r²SCAN). Between our thin slabs of one compound, the distance of the substrate's own lines from each other varies by up to about 0.4 eV (0.7 in SrTiO₃). No shift of a surface species from a free molecule was checked against measurements, and such a one also has the error of the face's vacuum level. The lines are for this coverage, and include the field of the species in the other cells. In three PBEsol tests outside metals, a quarter of the coverage moved a line by 0.14 to 0.37 eV, or 14 to 27% of the species' change to the vacuum level. A line also depends on its structure: bonds 0.02 Å shorter moved one molecule's Hf 4f by 0.22 eV.", "substrate": {"about": "Its own lines are of a hole on one atom near the clean slab's middle, which is only 5 Å under its outermost atoms, moved by their initial-state shifts to the mean of that element's atoms there.", "binding_energy_eV": {"Si 2p3/2": {"r²SCAN": 108.81, "HSE06": 108.85, "PBEsol": 108.57}, "O 1s": {"r²SCAN": 538.17, "HSE06": 538.16, "PBEsol": 538.18}}, "standard_deviation_of_those_atoms'_levels_in_r²SCAN_eV": {"Si": 0.18, "O": 0.16}, "electronic_permittivity_in_the_slab's_middle_in_r²SCAN": 2.3, "change_of_the_vacuum_level_from_the_clean_face's_in_r²SCAN_eV": -1.59}, "lines": [{"line": "Mo 3d5/2", "atom": "Mo1", "which_is": "Mo in Mo(C6H6)2, bonded to 12 C, and to Si of the surface", "atoms_like_it_with_itself": 1, "bond_lengths_ang": {"C": "2.26 to 2.37", "surface Si": [2.96]}, "height_over_the_clean_face's_outermost_heavy_atom_ang": 1.3, "binding_energy_eV": {"r²SCAN": 234.26, "HSE06": 234.37, "PBEsol": 234.31}, "shifts": [{"from": "free Mo(C6H6)2's Mo bonded to 12 C", "eV": {"r²SCAN": 1.84, "HSE06": 1.85, "PBEsol": 1.75}, "initial-state_part_in_r²SCAN_eV": 2.78, "final-state_part_in_r²SCAN_eV": -0.94}], "in_r²SCAN": {"bader_charge_without_and_with_the_hole_e": [1.04, 0.78], "species'_gain_of_bader_electrons_with_the_hole": 0.3, "correction_for_the_hole's_images_already_included_eV": 2.41}}, {"line": "C 1s", "atom": "C2", "which_is": "C in Mo(C6H6)2, bonded to H, 2 C and Mo", "atoms_like_it_with_itself": 12, "bond_lengths_ang": {"H": [1.08], "C": [1.4, 1.42], "Mo": [2.32]}, "height_over_the_clean_face's_outermost_heavy_atom_ang": 0.6, "binding_energy_eV": {"r²SCAN": 291.14, "HSE06": 291.22, "PBEsol": 291.19}, "shifts": [{"from": "free Mo(C6H6)2's C bonded to H, 2 C and Mo", "eV": {"r²SCAN": 1.2, "HSE06": 1.23, "PBEsol": 1.11}, "initial-state_part_in_r²SCAN_eV": 1.88, "final-state_part_in_r²SCAN_eV": -0.68}], "in_r²SCAN": {"bader_charge_without_and_with_the_hole_e": [-0.09, -1.28], "species'_gain_of_bader_electrons_with_the_hole": 0.18, "range_of_the_like_atoms'_initial-state_shifts_from_this_one_eV": [-0.21, 0.24], "correction_for_the_hole's_images_already_included_eV": 2.4}}, {"line": "Si 2p3/2", "atom": "Si3", "which_is": "surface Si bonded to 4 O, and to Mo of the species", "atoms_like_it_with_itself": 1, "bond_lengths_ang": {"O": [1.7, 1.74, 1.75, 1.75], "species Mo": [2.96]}, "height_over_the_clean_face's_outermost_heavy_atom_ang": -1.4, "binding_energy_eV": {"r²SCAN": 108.14, "HSE06": 108.26, "PBEsol": 108.02}, "shifts": [{"from": "the substrate's own line", "eV": {"r²SCAN": -0.67, "HSE06": -0.59, "PBEsol": -0.55}, "initial-state_part_in_r²SCAN_eV": 0.53, "final-state_part_in_r²SCAN_eV": -1.2}], "in_r²SCAN": {"bader_charge_without_and_with_the_hole_e": [2.76, 2.55], "correction_for_the_hole's_images_already_included_eV": 2.31}}], "agreement_of_the_functionals": {"shifts_whose_sign_they_agree_on": 3, "shifts_whose_sign_they_disagree_on": 0, "their_mean_span": "0.11 eV, or 9% of the shifts' mean size"}, "clean_face's_top_atoms'_binding_energies_in_r²SCAN_eV": ["Si bonded to 4 O, 1.1 Å deep: 109.34"], "structure": {"about": "In Å, with z along the outward normal. The atoms with lines are numbered, and the rest of the species and the slab's nearest atoms follow.", "cell_ang": [[12.048, 0.0, 0.0], [-0.184, 12.041, 0.0], [0.0, 0.0, 25.0]], "atoms": ["Mo1 0.00 0.00 0.00", "C2 2.22 0.19 -0.68", "Si3 -1.36 0.26 -2.62", "C 2.11 0.46 0.71", "C 1.24 1.47 1.19", "C 0.46 2.24 0.28", "C 0.60 1.99 -1.09", "C 1.47 0.97 -1.57", "H 2.66 -0.15 1.41", "H 1.15 1.64 2.25", "H -0.20 3.01 0.64", "H -0.01 2.53 -1.80", "H 1.52 0.79 -2.63", "H 2.87 -0.59 -1.04", "C -1.53 -1.75 -0.46", "C -0.35 -2.30 0.07", "C 0.12 -1.83 1.32", "C -0.60 -0.83 2.03", "C -1.76 -0.25 1.47", "C -2.22 -0.71 0.22", "H -1.91 -2.12 -1.40", "H 0.18 -3.07 -0.46", "H 1.03 -2.23 1.75", "H -0.22 -0.46 2.97", "H -2.29 0.54 1.99", "H -3.10 -0.27 -0.23", "O -0.52 1.25 -3.71", "O -2.12 1.71 -2.05", "O -0.42 -1.12 -3.18", "O -2.92 -0.54 -2.69", "H 1.38 -7.85 -1.22", "O 1.46 -4.44 -1.80", "O 1.74 -0.38 -4.66", "O 3.89 -2.71 -2.25", "Si 0.72 -1.58 -4.23", "Si -4.52 -0.16 -2.85", "O -2.75 0.76 -5.23", "Si 3.27 0.05 -4.98", "O 3.34 1.69 -4.88", "O -4.65 1.38 -2.24", "O 1.60 -6.91 -1.21", "Si -3.43 2.52 -2.50", "O 4.25 -0.64 -3.87", "Si -0.37 1.98 -5.12", "Si 5.04 -1.84 -3.11", "O 0.99 2.85 -5.21", "Si 0.78 -5.91 -2.19", "Si 2.63 -3.70 -2.75", "O -2.57 -1.88 -5.06", "O -0.82 -6.20 -2.01"]}, "run_times": ["the ground state of a slab in VASP, in PBEsol and then r²SCAN and then HSE06, with its answer to a field (120 atoms): 1,612 s on 16 vCPUs (AMD EPYC).", "a core hole of a slab in VASP, in PBEsol and then r²SCAN and then HSE06, 3 runs (120 atoms): 741 to 976 s each on 16 vCPUs (AMD EPYC, Intel Xeon)."]}